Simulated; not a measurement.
{"formula": "CsPtF6", "space_group": "R-3m", "property": "magnetic ground state among collinear orders", "method": {"name": "r²SCAN", "program": "dft", "known_error": "On oxides and halides that come out as metals without a U in our tests, it told rightly whether a magnet has a net moment or is an antiferromagnet in 25 of 44, and gave moments to 32 of 38 that have no magnetic order. Its competing phases and elements may have used any of our builds. Put on one zero, their energies agreed within 0.13 meV per atom in nine of ten, but about one magnetic run in fifty ended in another state."}, "notes": ["The moments are spins alone, and a site's is that within a sphere whose radius is about 0.4 of its atom's shortest bond.", "The values with spin–orbit coupling rest on a further run, with no atom moved and the spins started along c. All the others leave it out.", "The ground state's two gaps alone don't show whether spin–orbit coupling has inverted the bands.", "Without a U, r²SCAN can turn an insulating oxide or halide with moments into a metal.", "The magnetic orders were compared without spin–orbit coupling, which is strong on Pt, and can change which is lowest.", "r²SCAN can give a metal moments that are too large, or that the real one lacks, and can choose the wrong order."], "caution": "Some of these results are doubtful; see the notes after them.", "structure": {"cell": {"a": 5.738, "c": 15.661}, "sites": [["Cs", "3a", 0, 0, 0], ["Pt", "3b", 0, 0, 0.5], ["F", "18h", 0.1548, 0.8452, 0.4291]], "relaxed_in": "r²SCAN", "starting_structure": "a calculated one from the Alexandria database"}, "values": {"magnetic_order": "ferromagnetic", "kind_of_order_is_decided_in_this_method": false, "net_moment_μB_per_formula_unit": 1.0, "magnetisation_T": 0.078, "site_moments_μB": {"Pt": 0.4, "F": 0.07}, "spin_polarisation_at_fermi_level_percent": -100, "whole_band_gap_of_the_insulating_spin_eV": 3.54, "with_spin_orbit": {"sizes_of_spin_moments_μB": {"Pt": 0.21}, "net_spin_moment_μB_per_formula_unit": 0.53}, "without_it_on_the_same_k_points": {"sizes_of_spin_moments_μB": {"Pt": 0.4}, "net_spin_moment_μB_per_formula_unit": 1.0}, "list_of_orders": [{"order": "spins opposed in 2/3 of the Pt–Pt pairs at 5.74 Å and 1/3 at 6.18 Å", "energy_meV_per_magnetic_atom": -0.2}, {"order": "spins opposed in 2/3 of the Pt–Pt pairs at 5.74 Å and 2/3 at 6.18 Å", "energy_meV_per_magnetic_atom": -0.1}, {"order": "parallel spins", "energy_meV_per_magnetic_atom": 0}, {"order": "spins opposed in none of the Pt–Pt pairs at 5.74 Å and all at 6.18 Å", "energy_meV_per_magnetic_atom": 0.1}]}, "ground_state": {"method": "r²SCAN", "program": "dft", "energy_above_hull_meV_per_atom": 7}, "notes_on_the_results": {"notes": ["By their coarse meshes of k-points, the list's energies can be several meV off.", "The polarisation is averaged over about 0.1 eV, and is negative since it favours the minority spin.", "The crystal lies 7 meV per atom above another structure of this formula, one from Alexandria in space group R-3m too but with its atoms arranged differently.", "The magnetic order is undecided, since the lowest states are too close to rank with confidence. One of them has opposed spins and no net moment, and the values are for another.", "No state is clearly lower than this one, of those found from seven collinear starts. The list's distances and energies, per Pt, are from rougher runs with fewer k-points, on the structure relaxed from parallel spins. With the full k-points, and relaxed only where that promised a gain, the best other state lies 0.3 meV per Pt lower. That is so slight that parallel spins are shown by convention. The list leaves out the state without moments, which lies at +143.", "The Pt ions lie on a symmetry axis and, by a rough count from the net moment, may have their d level partly filled. Uniform strains that split it led to no clearly lower state, but no run started from a Jahn–Teller distortion that alternates from ion to ion. So r²SCAN could have missed a gap that needs such a distortion, or an order of the orbitals or charges.", "It is a half-metal, with its gap in the majority spin."]}}